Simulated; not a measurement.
{"formula": "SnS", "space_group": "P-1", "property": "one free layer's structure and bands, and the energy to peel it off the crystal", "method": {"name": "r²SCAN+rVV10, with HSE06 for the gap that is marked so", "program": "dft", "known_error": "In our tests its exfoliation energies lay within the wide scatter of measurements for three crystals and 35% under the one measurement for a fourth, the gaps of 11 monolayers were on average a fifth narrower than tunnelling spectra give on a substrate (which itself narrows them), and the ionisation energies of three dichalcogenides were within 0.15 eV of the usual values on a substrate, so that with the narrow gaps their affinities came out 0.4 to 0.6 eV too large, while wide-gap BN's ionisation energy was 1.5 eV too small. Those tests were all without HSE06."}, "notes": ["The layer's other figures leave out spin–orbit coupling.", "The layer was relaxed with about 14 Å of vacuum between its images, keeping its symmetry, and wasn't tested for distortions or unstable vibrations. Its cell is converged to about 0.3% by its stress, with any steps made between relaxations in fixed cells.", "The space group and the ground state are the bulk crystal's, as are the sizes of the errors in the later notes, though their warnings about the method hold for the layer too."], "caution": "Some of these results are doubtful; see the notes after them.", "values": {"exfoliation_energy_meV_per_Å2": 29.3, "exfoliation_energy_meV_per_atom": 126, "layer_band_gap_eV": 1.89, "layer_gap_is_direct": true, "layer_valence_top_at": "Γ", "layer_conduction_bottom_at": "Γ", "layer_band_gap_hse06_eV": 2.3, "layer_band_gap_with_spin_orbit_eV": 1.87, "layer_ionisation_energy_eV": 4.96, "layer_electron_affinity_eV": 3.07, "layer_magnetic_order": "none", "layer_thickness_between_outermost_nuclei_Å": 2.91, "layer_strain_when_freed_percent": {"least": -0.6, "greatest": 0.6}, "layer_spacing_in_the_crystal_Å": 5.75, "shortest_contact_between_layers_Å": 3.46}, "structure": {"free_layer": {"layer_group_in_its_standard_setting": "p2_1/b11", "cell": {"a": 5.784, "b": 5.953, "gamma": 90.0}, "columns": ["element", "x", "y", "height_Å"], "atoms": [["Sn", 0.2706, 0.4852, -1.457], ["Sn", 0.7706, 0.0148, -1.457], ["Sn", 0.2294, 0.9852, 1.457], ["Sn", 0.7294, 0.5148, 1.457], ["S", 0.2472, 0.0462, -1.076], ["S", 0.7472, 0.4538, -1.076], ["S", 0.2528, 0.5462, 1.076], ["S", 0.7528, 0.9538, 1.076]], "relaxed_in": "r²SCAN+rVV10"}, "bulk_crystal": {"cell": {"a": 5.819, "b": 5.918, "c": 6.058, "alpha": 77.24, "beta": 77.13, "gamma": 89.79}, "sites": [["Sn", "2i", 0.2207, 0.4695, 0.2477], ["Sn", "2i", 0.2765, 0.0718, 0.7425], ["S", "2i", 0.2009, 0.9203, 0.1925], ["S", "2i", 0.3005, 0.5074, 0.804]], "relaxed_in": "r²SCAN+rVV10", "starting_structure": "a calculated one from the Alexandria database"}}, "ground_state": {"method": "r²SCAN+rVV10", "program": "dft", "energy_above_hull_meV_per_atom": 17, "magnetic_order": "none"}, "notes_on_the_results": {"notes": ["Where the edges lie is less sure than the gap, since other valleys may come close.", "In HSE06, by the DFT code, at the same positions and without spin–orbit coupling, the layer's gap is 2.30 eV, direct or nearly so. The crystal's gap in HSE06 is 1.02 eV.", "In the DFT code's r²SCAN+rVV10, the layer's gap is 1.87 eV with spin–orbit coupling and 1.89 eV without.", "The shortest contact between the crystal's layers is Sn–Sn, which may be partly a chemical bond, unlike those in the van der Waals crystals of our tests.", "The remaining notes are on the crystal's structure and ground state.", "The crystal lies 17 meV per atom above another structure of this formula, a measured one (COD 8104281) in space group Pnma.", "At its size, the gap in r²SCAN+rVV10 is typically 20 to 40% too narrow, by our tests, and can be under half the real one."]}, "run_times": {"this_property": ["r²SCAN+rVV10 single point, 10 runs (8 atoms, 252 k-points): 7 to 11 s each on 16 vCPUs, summing to 82 s.", "r²SCAN+rVV10 single point, 3 runs (8 atoms, cell with vacuum): from 9 s (16 k-points) to 12 s (36 k-points) on 4 vCPUs (AMD EPYC), summing to 31 s.", "r²SCAN+rVV10 relaxation in a fixed cell, 5 runs (8 atoms, 36 k-points, cell with vacuum): from 10 s (4 steps) to 13 s (5 steps) on 16 vCPUs (AMD EPYC), summing to 57 s.", "r²SCAN+rVV10 single point with band energies, 4 runs (8 atoms, 16 k-points, cell with vacuum): from 10 s (bands at 57 k-points) to 12 s (bands at 51 k-points) on 16 vCPUs (AMD EPYC), summing to 44 s.", "HSE06 single point with band energies (8 atoms, 18 k-points, bands at 5 k-points): 19 s on 32 vCPUs (AMD EPYC).", "HSE06 single point with band energies (8 atoms, 100 k-points, bands at 8 k-points): 23 s on 16 vCPUs (AMD EPYC).", "r²SCAN+rVV10+SOC single point with band energies (8 atoms, 12 k-points, bands at 13 k-points, cell with vacuum): 12 s on 16 vCPUs (AMD EPYC).", "Together these used 70 vCPU-minutes."]}}